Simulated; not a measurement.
{"formula": "Y3Ru4Ge13", "space_group": "Pm-3n", "property": "Mössbauer parameters", "of": {"nucleus": "99Ru"}, "method": {"name": "r²SCAN", "program": "dft", "known_error": "In our tests its isomer shifts missed 11 measured ones by 0.06 mm/s on average, of a range of 1.9."}, "notes": ["The parameters are for atoms at rest. Velocities are for the γ ray of 89.4 keV. The coupling is eQVzz, for the excited level's tabulated quadrupole moment Q of +231 mb (Stone, IAEA, INDC(NDS)-0833, 2021).", "The isomer shift is against Ru metal, from the density at the nucleus by a straight line that is fitted to the measured shifts of 11 sites. Four of those are complex ions, which we calculated in salts of our own choice. We haven't compared this nucleus's calculated couplings with measured ones."], "values": {"sites": {"Ru": {"isomer_shift_mm_per_s": -0.35, "quadrupole_coupling_mm_per_s": 0.21, "Vzz_1e21_V_per_m2": 2.67, "asymmetry": 0, "Vzz_axis": "along ⟨111⟩"}}}, "structure": {"cell": {"a": 8.995}, "sites": [["Y", "6c", 0.25, 0, 0.5], ["Ru", "8e", 0.25, 0.25, 0.25], ["Ge", "2a", 0, 0, 0], ["Ge", "24k", 0, 0.1462, 0.297]], "relaxed_in": "r²SCAN", "starting_structure": "a calculated one from the Materials Project"}, "ground_state": {"method": "r²SCAN", "program": "dft", "energy_above_hull_meV_per_atom": 62, "magnetic_order": "none"}, "notes_on_the_results": {"notes": ["By Löwdin's projections, Ru's d orbitals hold 7.53 electrons, and dxy + dx²−y² − (dxz + dyz)/2 − dz² is +0.15, with z along the axis of Vzz. These counts move charge from anions to cations, so they compare only between sites with like neighbours, and to about 0.03 electron. A positive imbalance makes Vzz more positive, but uneven p orbitals, which aren't counted, often outweigh it."]}, "run_times": {"this_property": ["r²SCAN single point with electric field gradients, 2 runs (40 atoms): 16 s (5×5×5 k-mesh) and 25 s (128 k-points) on 16 vCPUs.", "r²SCAN single point (40 atoms, 128 k-points): 63 s on 16 vCPUs (Intel Xeon).", "Together these used 28 vCPU-minutes."]}}